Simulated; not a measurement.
{"formula": "BaPd3Sb2", "space_group": "C2/m", "property": "Mössbauer parameters", "of": {"nucleus": "121Sb"}, "method": {"name": "r²SCAN", "program": "dft", "known_error": "In our tests its isomer shifts missed 16 measured ones by 0.5 mm/s on average, and its quadrupole couplings missed 83 measured ones of various elements, three of them Sb's, by 10% in the median."}, "notes": ["The parameters are for atoms at rest. Velocities are for the γ ray of 37.13 keV. The coupling is eQVzz, for the ground level's tabulated quadrupole moment Q of −543 mb (Stone, IAEA, INDC(NDS)-0833, 2021). A site's number counts its element's sites in the structure's order.", "The isomer shift is against InSb, from the density at the nucleus by a straight line that is fitted to the measured shifts of 16 sites. In our tests that line put InSb itself at +0.47 mm/s, and not at zero. How well it ranks similar crystals hasn't been tested.", "Spin–orbit coupling is left out, which can move the gradients at and beside Sb. In our tests it moved some heavy elements' by next to nothing, and Bi's in Bi₂Se₃ by over half."], "caution": "Some of these results are doubtful; see the notes after them.", "values": {"sites": {"Sb1": {"isomer_shift_mm_per_s": 1.17, "quadrupole_coupling_mm_per_s": 2.36, "Vzz_1e21_V_per_m2": -5.39, "asymmetry": 0.6, "Vzz_axis": "at 21° to its shortest bond (to Pd)"}, "Sb2": {"isomer_shift_mm_per_s": 0.58, "quadrupole_coupling_mm_per_s": -11.7, "Vzz_1e21_V_per_m2": 26.7, "asymmetry": 0.28, "Vzz_axis": "at 64° to its shortest bond (to Pd)"}}, "mean_isomer_shift_mm_per_s": 0.88}, "structure": {"cell": {"a": 17.491, "b": 4.507, "c": 7.911, "beta": 114.83}, "sites": [["Ba", "4i", 0.1517, 0, 0.0746], ["Pd", "4i", 0.0299, 0, 0.3696], ["Pd", "4i", 0.3092, 0, 0.5437], ["Pd", "4i", 0.4106, 0, 0.3488], ["Sb", "4i", 0.182, 0, 0.6514], ["Sb", "4i", 0.4742, 0, 0.7925]], "relaxed_in": "r²SCAN", "starting_structure": "a calculated one from the Alexandria database"}, "ground_state": {"method": "r²SCAN", "program": "dft", "energy_above_hull_meV_per_atom": 48, "magnetic_order": "none"}, "notes_on_the_results": {"notes": ["At Sb1, a coarser mesh of k-points changes the quadrupole coupling by 0.12 mm/s.", "By Löwdin's projections, Sb1's valence shell holds 1.54 s and 3.50 p electrons, of which the p orbital along the axis of Vzz holds 1.20 electrons, and the two across it 1.15 each on average; Sb2's valence shell holds 1.56 s and 3.46 p electrons, of which the p orbital along the axis of Vzz holds 0.99 electrons, and the two across it 1.24 each on average. These counts move charge from anions to cations, so they compare only between sites with like neighbours, and to about 0.03 electron. In our tests such counts followed large changes of a gradient, but not always those of about 10%. In a few test crystals an s electron was worth about −19 mm/s of shift, and a p electron +1."]}, "run_times": {"this_property": ["r²SCAN single point with electric field gradients, 2 runs (12 atoms): 17 s (384 k-points) and 28 s (648 k-points) on 16 vCPUs (AMD EPYC).", "r²SCAN single point (12 atoms, 384 k-points): 29 s on 16 vCPUs (AMD EPYC).", "Together these used 20 vCPU-minutes."]}}